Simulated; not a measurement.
{"formula": "Ca2Nb2O7", "space_group": "P2_1", "property": "Seebeck coefficient against doping and temperature", "of": {"carriers": "electrons"}, "method": {"name": "Boltzmann equation at a constant relaxation time, on r²SCAN's bands with spin–orbit coupling", "program": "The DFT code and BoltzTraP2 26.3.1", "known_error": "In our only tests with gaps over 1 eV in r²SCAN, on three oxides and TiCoSb, whose gaps reach 2.2 eV, it fell short of all 14 measured coefficients, typically by a third. Our checks add no k-points between the lines that a note describes, so a value can occasionally be off by several times what they show, above all where many bands cross near an edge, as in a supercell."}, "notes": ["Each mass is that of one parabolic band with as many electrons and the same conductivity or Seebeck coefficient.", "While one sign of carrier conducts, the coefficient depends on how the relaxation time changes with energy, and not on its length. The second set of values has scattering in proportion to the density of states, which in doped crystals missed measurements by more, nearly always falling short, and sometimes had the wrong sign.", "Doping only moves the Fermi level in the static crystal's bands, which is crude at 10²¹ per cm³. Phonon drag and polarons are left out, and whether the crystal can be so doped or so heated isn't calculated.", "The remaining notes are on the crystal's structure and ground state.", "In a wide-gap oxide of Ti, V, Nb, Ta, Mo or W, the gap in r²SCAN is typically 0 to 15% below the measured edge of absorption, by our tests."], "caution": "Some of these results are doubtful; see the notes after them.", "values": {"net_doping_per_cm3": [1e+18, 1e+19, 1e+20, 1e+21], "seebeck_coefficient_microvolt_per_K": {"300 K": [-570, -372, -182, -73], "600 K": [-670, -472, -279, -123], "900 K": [-725, -526, -330, -146]}, "seebeck_coefficient_with_scattering_by_density_of_states_microvolt_per_K": {"300 K": [-527, -330, -146, 2], "600 K": [-612, -414, -219, -63], "900 K": [-668, -470, -274, -102]}, "seebeck_coefficient_by_axis_microvolt_per_K": {"best conducting": {"300 K": [-582, -384, -193, -86], "600 K": [-688, -490, -296, -136], "900 K": [-739, -541, -344, -156]}, "second": {"300 K": [-556, -358, -164, 3], "600 K": [-617, -419, -221, -27], "900 K": [-655, -457, -258, -60]}, "third": {"300 K": [-477, -278, -76, -90], "600 K": [-564, -366, -173, -61], "900 K": [-635, -437, -244, -94]}}, "conductivity_over_relaxation_time_1e18_per_ohm_m_s": {"300 K": [0.014, 0.14, 1.3, 8.6], "600 K": [0.011, 0.1, 1.0, 7.9], "900 K": [0.0084, 0.084, 0.82, 6.9]}, "conductivity_over_relaxation_time_by_axis_1e18_per_ohm_m_s": {"best conducting": {"300 K": [0.028, 0.28, 2.7, 22], "600 K": [0.024, 0.24, 2.4, 21], "900 K": [0.021, 0.21, 2.1, 19]}, "second": {"300 K": [0.011, 0.11, 1.0, 3.7], "600 K": [0.0067, 0.067, 0.61, 2.8], "900 K": [0.004, 0.04, 0.37, 2.1]}, "third": {"300 K": [0.002, 0.019, 0.12, 0.18], "600 K": [0.00066, 0.0065, 0.052, 0.17], "900 K": [0.00033, 0.0033, 0.029, 0.14]}}, "fermi_level_above_the_conduction_band_bottom_eV": {"300 K": [-0.11, -0.05, 0.02, 0.16], "600 K": [-0.28, -0.16, -0.04, 0.13], "900 K": [-0.48, -0.3, -0.12, 0.09]}, "conductivity_mass_in_electron_masses": {"300 K": [2.0, 2.1, 2.2, 3.3], "600 K": [2.7, 2.7, 2.8, 3.6], "900 K": [3.3, 3.4, 3.4, 4.1]}, "seebeck_mass_in_electron_masses": {"300 K": [1.8, 1.8, 1.8, 2.5], "600 K": [2.0, 2.0, 2.0, 2.3], "900 K": [2.0, 2.0, 2.0, 2.0]}, "highest_power_factor_over_relaxation_time_1e10_W_per_m_K2_s": {"300 K": 4.6, "600 K": 12, "900 K": 15}, "doping_at_that_power_factor_per_cm3": {"300 K": 1e+21, "600 K": 9e+20, "900 K": 7e+20}, "seebeck_coefficient_at_that_power_factor_microvolt_per_K": {"300 K": -73, "600 K": -131, "900 K": -173}, "with_a_coefficient_of_at_least_100_microvolt_per_K": {"highest_power_factor_over_relaxation_time_1e10_W_per_m_K2_s": {"300 K": 4.3}, "doping_at_that_power_factor_per_cm3": {"300 K": 1e+20}, "seebeck_coefficient_at_that_power_factor_microvolt_per_K": {"300 K": -162}}, "gap_of_these_bands_eV": 3.59}, "structure": {"cell": {"a": 7.677, "b": 5.484, "c": 13.432, "beta": 98.31}, "sites": [["Ca", "2a", 0.1398, 0, 0.0661], ["Ca", "2a", 0.23, 0.4196, 0.4144], ["Ca", "2a", 0.2829, 0.9034, 0.6233], ["Ca", "2a", 0.3581, 0.4278, 0.8982], ["Nb", "2a", 0.0323, 0.4177, 0.616], ["Nb", "2a", 0.0784, 0.9368, 0.823], ["Nb", "2a", 0.4119, 0.4411, 0.1742], ["Nb", "2a", 0.4739, 0.9171, 0.382], ["O", "2a", 0.0163, 0.0981, 0.6807], ["O", "2a", 0.05, 0.6866, 0.52], ["O", "2a", 0.0731, 0.206, 0.9047], ["O", "2a", 0.1171, 0.611, 0.7244], ["O", "2a", 0.1358, 0.716, 0.9269], ["O", "2a", 0.1729, 0.3327, 0.1941], ["O", "2a", 0.2225, 0.9837, 0.3899], ["O", "2a", 0.2716, 0.3151, 0.5873], ["O", "2a", 0.3269, 0.0067, 0.8022], ["O", "2a", 0.3664, 0.7328, 0.1149], ["O", "2a", 0.4128, 0.2374, 0.0617], ["O", "2a", 0.4277, 0.5947, 0.3215], ["O", "2a", 0.4608, 0.6849, 0.5213], ["O", "2a", 0.4964, 0.608, 0.7274]], "relaxed_in": "r²SCAN", "starting_structure": "a calculated one from the Materials Project"}, "ground_state": {"method": "r²SCAN", "program": "dft", "energy_above_hull_meV_per_atom": 0, "magnetic_order": "none"}, "notes_on_the_results": {"notes": ["The bands have a gap of 3.59 eV, against a gap of 3.60 eV without spin–orbit coupling.", "The sums count the calculated bands' states within 1.2 eV of the band edges, with BoltzTraP2's limit on the Fermi function's argument (fd._FD_XMAX) set to 60. For the second set, our script finds the mean squared velocity at each energy in bins of 0.005 meV, on up to eight randomly shifted k-meshes.", "BoltzTraP2 interpolated the bands from 335 k-points that symmetry leaves distinct, and misses further points near the edges by about 1 meV. The crystal's lattice planes lie up to 13.3 Å apart, so each k-point near a band edge was put on a line of 16 across the zone, at right angles to those planes. As a check, the sums were repeated with lines of half as many, and with a Fourier series that is smoother from one line to the next, each time with other random shifts. That changes the given tables of Seebeck coefficients and conductivities by 3% or less, with a coefficient's size taken as at least 86 μV/K and at most 500.", "The values without an axis are for grains of all orientations side by side. In so low a symmetry the axes are the conductivity's principal ones, which are found anew at each doping and temperature. It can conduct under 5% as well along the third as it does at best, so the coefficient there is of little use.", "The highest power factor is sought among the dopings of 10¹⁷ to 10²¹ per cm³ that give the coefficient the carriers' own sign, and leave the Fermi level within 0.5 eV of the gap. At 300 K it is still rising at one of those limits. At 300 K its coefficient is under 100 μV/K in size, so the carriers' own conduction of heat would leave a poor thermoelectric."]}, "run_times": {"this_property": ["r²SCAN+SOC single point with band energies, 2 runs (44 atoms, 18 k-points): 2.2 min (bands at 28 k-points) and 2.7 min (bands at 52 k-points) on 16 vCPUs (AMD EPYC).", "r²SCAN+SOC single point with band energies, 3 runs (44 atoms, 18 k-points, bands at 95 k-points): 10 to 14 min each on 16 vCPUs (Intel Xeon), summing to 36 min.", "BoltzTraP2, band interpolation and Boltzmann transport, 3 runs (44 atoms, 80 bands): from 74 s (171 irreducible k-points) to 96 s (335 irreducible k-points) on 4 vCPUs (Intel Xeon), summing to 4.3 min.", "Together these used 11 vCPU-hours."]}}